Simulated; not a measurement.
{"formula": "YCuW2O8", "space_group": "P-1", "property": "point defect", "of": {"defect": "Co on Cu's site"}, "method": {"name": "r²SCAN supercell at one k-point, searched from several starting structures in PBEsol, relaxed in VASP, given its energies by single points in our DFT code, corrected for its size, and set against HSE06's band edges", "program": "VASP 6.6.1 for the supercells' structures, with our DFT code for their energies, our DFT code for the band edges and the permittivity, and pydefect 0.10.1 for the correction", "known_error": "Twenty-nine levels of Ti to Cu, nearly all in tetrahedral semiconductors, were 0.2 eV from measured ones on average, but both in gaps of over 3.5 eV were 0.8 too high; formation energies were 0.5 eV off for Schottky and Frenkel pairs, nearly all in halides, and a like calculation of neutral oxygen vacancies was 0.8 eV off. All those tests but the oxygen vacancies' had VASP's energies for the supercells, and not our DFT code's. The cells weren't relaxed again in our DFT code, which would usually change the energies only slightly. A capture's relaxation and emission peak are more sensitive to that."}, "notes": ["Charges from +4 to 0 were calculated, in a supercell of 72 atoms whose images lie 10.0 Å apart. There, at one mean-value k-point, away from Γ, VASP relaxed 26 defect structures with PBEsol, and then, with r²SCAN, the best at each charge that the defect held. A relaxation stops, often at its first step in the second functional, once it is predicted to gain under 4 meV more in the first or 8 meV in the second, and that gain is counted. One that runs out of steps may have up to 50 meV left. The size correction (after Kumagai and Oba) uses a static permittivity of 12 to 23 by axis.", "O₂ is taken as no richer than at 1000 K and 1 bar, and all else is at 0 K.", "Only the nearest neighbours are listed, so longer bonds may be left out.", "The remaining notes are on the crystal's structure and ground state.", "A real form can lie above another if it is made at high pressure or temperature. DFT can also misrank two forms, as r²SCAN puts rutile above anatase, and hcp Co above bcc.", "r²SCAN binds monovalent Cu in oxides too weakly against divalent Cu and the metal, by about 0.1 eV for each Cu atom in our test against measurement. So it makes Cu₂O unstable against CuO and Cu, though the real one is stable.", "r²SCAN puts Cu's and Ag's filled d levels too high, so such a compound's gap is typically 0.8 to 1.5 eV too narrow, and can close."], "values": {"host_band_gap_eV": 2.36, "stable_charges": [1, 0], "further_charges_may_be_stable": true, "transition_levels": [{"charges": "+1/0", "above_valence_band_eV": 1.43, "below_conduction_band_eV": 0.93}], "formation_energy_with_fermi_level_at_valence_band_top_eV": {"+2": 1.0, "+1": 0.27, "0": 1.7}, "formation_energy_with_fermi_level_in_mid_gap_eV": 1.45, "growth_for_these_energies": {"favours_the_defect": "most", "chemical_potentials_from_elements_at_0_K_eV": {"Co": -1.35, "Cu": 0.0}, "in_equilibrium_with": ["the phases into which the crystal would decompose, in its place", "solid CuO from the Materials Project", "solid CuCoO₂ from the Materials Project"]}, "unpaired_electrons": {"+1": 3, "0": 2}, "capture_of_a_carrier": {"charge_before": 0, "captures": "hole", "zero_phonon_line_eV": 1.43, "relaxation_energy_eV": null, "mean_phonon_energy_meV": null, "huang_rhys_factor": null, "classical_barrier_to_nonradiative_capture_eV": null, "emission_peak_if_radiative_eV": null, "emission_width_at_300_K_eV": null}}, "structure": {"cell": {"a": 4.999, "b": 6.013, "c": 6.038, "alpha": 109.62, "beta": 91.91, "gamma": 113.13}, "sites": [["Y", "1a", 0, 0, 0], ["Cu", "1f", 0.5, 0, 0.5], ["W", "2i", 0.2439, 0.4799, 0.6714], ["O", "2i", 0.007, 0.255, 0.7868], ["O", "2i", 0.0323, 0.6935, 0.6685], ["O", "2i", 0.457, 0.2958, 0.5242], ["O", "2i", 0.4906, 0.2662, 0.0717]], "relaxed_in": "r²SCAN", "starting_structure": "a calculated one from the Materials Project"}, "ground_state": {"method": "r²SCAN", "program": "our DFT code", "energy_above_hull_meV_per_atom": 21, "magnetic_order": "none"}, "notes_on_the_results": {"notes": ["Aligned by the mean electrostatic potential, HSE06's valence-band top lies 0.74 eV below r²SCAN's, and its conduction-band bottom 0.34 eV above r²SCAN's, whose gap is 1.28 eV with the supercell's settings. These values leave out spin–orbit coupling, which narrows the ground state's gap by 0.03 eV. Unless it is said below, a deep level stays put while those edges move, so its depth changes by that edge's shift.", "The formation energies and levels are from single points in our DFT code with r²SCAN, at the same k-point, on the structures that VASP relaxed: the perfect cell's and the defect's at charges of +2, +1 and 0. The elements' energies are our DFT code's too, as the chemical potentials are. The structures, the spins, the orbitals that decide which states count and the relaxation that follows a capture are VASP's. So are r²SCAN's own gap and band edges above, and the energy by which the perfect crystal traps a carrier, which therefore compares only roughly with the energies here.", "At a charge of +1, with three unpaired electrons and 90% of the atoms' spin on one Co, it has 6 O at 2.00 to 2.32 Å, where Cu had 2 O at 1.83 Å, and lies 1.1 Å off the site. At a charge of 0, with two unpaired electrons and 89% of the atoms' spin on one Co, it has 6 O at 2.01 to 2.32 Å, where Cu had 2 O at 1.83 Å, and lies 1.3 Å off the site.", "These energies put the crystal 21 meV per atom above its competing phases of other formulas, which is within the functional's error, so it is taken as level with them, which narrows the chemical potentials' range or fixes them.", "At a charge of 0 the defect can capture a hole from the valence-band top, which frees 1.43 eV. The energy that the atoms then give to phonons is uncertain, since before they move the captured carrier may lie partly in a band, so it isn't given, and nor is what follows from it. Any error in HSE06's gap passes into these energies. Transitions within Co's own d or f shells weren't calculated. The hole is taken from its band's edge, though by this method it first traps itself in this crystal, by 0.26 eV, which would lower the zero-phonon line by as much.", "At a charge of +2 at least one starting structure didn't settle, or rearranged the whole cell, and is left out. Where Co has a partly filled d or f shell, its levels are less sure, since r²SCAN misplaces such a shell. At a charge of +2 a state with two unpaired electrons lay lowest in PBEsol, but had some of its charge in a band. So the one that was kept, with no unpaired electrons, may be an excited state, and that charge more stable than it seems. No run was made at a negative charge, since the search stops where PBEsol shows no level of the defect's own for more electrons, so such a state isn't ruled out.", "The remaining notes are on the crystal's structure and ground state.", "Another structure of this formula, a measured one (COD 2002699) in space group P2/c, lies 6 meV per atom below the crystal."]}, "run_times": {"this_property": ["Our DFT code, r²SCAN single point (12 atoms, 64 k-points): 11 s on 4 vCPUs (Intel Xeon).", "Our DFT code, HSE06 single point with band energies (12 atoms, 120 k-points, bands at 4 k-points): 2.4 min on 16 vCPUs (Intel Xeon).", "Our DFT code, r²SCAN single point with band energies (12 atoms, 150 k-points, bands at 4 k-points): 19 s on 4 vCPUs (Intel Xeon).", "Our DFT code, r²SCAN DFPT Γ-point phonons, permittivity and Born charges with their ground state (12 atoms, 120 k-points, further k-points of its own for the field's response): 53 s on 16 vCPUs (AMD EPYC).", "pydefect, finite-size charge corrections, 23 runs: 2 to 3 s each on 4 vCPUs, summing to 50 s.", "Our DFT code, r²SCAN single point, 4 runs (72 atoms, 1 k-point): from 19 s to 99 s (spin-polarised, charged cell) on 4 vCPUs (Intel Xeon), summing to 3.8 min.", "Its runs, timed or not, include those on the perfect crystal, and any on an element, but not those behind its hull of competing phases."]}}